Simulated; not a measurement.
{"formula": "PaSc3Tc3", "space_group": "R3m", "property": "electric field gradients and quadrupole couplings", "method": {"name": "r²SCAN", "program": "dft", "known_error": "In our tests on 74 crystals, 83 quadrupole couplings of various elements lay typically 10% from the measured ones, and within 25% four times in five, though small ones can be far off."}, "notes": ["The gradients are for atoms at rest. Vzz is the tensor's principal value of largest size. A coupling is the size of eQVzz/h, for the isotope's tabulated quadrupole moment Q (Stone, IAEA, INDC(NDS)-0833, 2021).", "Spin–orbit coupling is left out, which can move the gradients at and beside Pa. In our tests it moved some heavy elements' by next to nothing, and Bi's in Bi₂Se₃ by over half.", "The remaining notes are on the crystal's structure and ground state.", "Few compounds of Pa have been made, so a missing competing phase is likelier than usual.", "DFT can miss strong correlation in the 5f bands of protactinium, so the real states at the Fermi level may be quite different."], "caution": "Some of these results are doubtful; see the notes after them.", "values": {"sites": {"Pa": {"Vzz_1e21_V_per_m2": null}, "Sc": {"Vzz_1e21_V_per_m2": 4.04, "asymmetry": 0.21, "Vzz_axis": "at 77° to its shortest bond (to Tc)", "isotope": "45Sc", "quadrupole_coupling_size_MHz": 21.5, "highest_NQR_line_MHz": 4.58}, "Tc": {"Vzz_1e21_V_per_m2": 14.9, "asymmetry": 0.16, "isotope": "99Tc", "quadrupole_coupling_size_MHz": 46.4, "highest_NQR_line_MHz": 7.72}}}, "structure": {"cell": {"a": 9.084, "c": 5.642}, "sites": [["Pa", "3a", 0, 0, 0], ["Sc", "9b", 0.138, 0.862, 0.4689], ["Tc", "9b", 0.1548, 0.8452, 0.9542]], "relaxed_in": "r²SCAN", "starting_structure": "a guess, made by putting other elements into another crystal's structure, and relaxing or resizing it with learned potentials"}, "ground_state": {"method": "r²SCAN", "program": "dft", "energy_above_hull_meV_per_atom": 0, "magnetic_order": "none"}, "notes_on_the_results": {"notes": ["In 10²¹ V/m², Vzz comes out as −84.1 (asymmetry 0.00) at Pa. That isn't given as a value, since the f shell may be partly filled, and this calculation can't be relied on for which of its orbitals are filled.", "At Tc, a coarser mesh of k-points may change the gradient by up to a quarter, or by 0.04 × 10²¹ V/m² where it is small."]}, "run_times": {"this_property": ["r²SCAN single point with electric field gradients (7 atoms, 15×15×15 k-mesh): 97 s on 16 vCPUs (Intel Xeon).", "r²SCAN single point with electric field gradients (7 atoms, 1,372 k-points): 57 s on 4 vCPUs (Intel Xeon).", "Together these used 30 vCPU-minutes."]}}